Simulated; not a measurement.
{"formula": "V3ICl7", "space_group": "P3m1", "property": "relaxed structure and formation energy", "method": {"name": "r²SCAN+U+rVV10 (U = 1 eV on V)", "program": "dft", "known_error": "On oxides and halides with a U in our tests, it missed measured formation enthalpies by 0.03 eV per atom and volumes by 2% on average. Its competing phases and elements may have used any of our builds. Put on one zero, their energies agreed within 0.13 meV per atom in nine of ten, but about one magnetic run in fifty ended in another state."}, "notes": ["A learned potential took the relaxation's first steps, and DFT finished it. No distortion of lower symmetry was looked for, except any that an order of spins or orbitals brings, so the crystal may be unstable against one.", "The values with spin–orbit coupling rest on a further run, with no atom moved and the spins started along c. All the others leave it out.", "The hull is built from a list of measured and predicted phases of these elements, in the same method. Most of those were relaxed by a learned potential and then loosely by DFT, which in a few left the potential's cell as it was.", "The energies of the metals with a U, and of O₂, F₂ and Cl₂, each have a shift that is fitted to measured formation enthalpies.", "The states at the Fermi level are averaged over about 0.1 eV.", "A label such as Cl1 counts that element's sites, in the structure's order.", "The formation energy is relative to V's fitted energy, solid I₂ and Cl₂'s fitted energy.", "Our list of phases has no other structure of this formula, so none was compared.", "r²SCAN+U+rVV10 can choose the wrong magnetic order, or give one to a crystal that really has none."], "caution": "Some of these results are doubtful; see the notes after them.", "structure": {"cell": {"a": 7.215, "c": 6.101}, "sites": [["V", "3d", 0.1704, 0.8296, 0], ["I", "1a", 0, 0, 0.2948], ["Cl", "1b", "1/3", "2/3", 0.7595], ["Cl", "3d", 0.4894, 0.5106, 0.2145], ["Cl", "3d", 0.8418, 0.1582, 0.7957]], "relaxed_in": "r²SCAN+U+rVV10 (U = 1 eV on V)", "before_relaxation": {"source": "a guess, made by putting other elements into another crystal's structure, and relaxing or resizing it with learned potentials", "space_group": "P3m1", "cell": {"a": 7.306, "c": 7.135}, "sites": [["V", "3d", 0.1695, 0.8305, 0], ["I", "1a", 0, 0, 0.2546], ["Cl", "1b", "1/3", "2/3", 0.8019], ["Cl", "3d", 0.4879, 0.5121, 0.179], ["Cl", "3d", 0.8456, 0.1544, 0.8257]]}}, "values": {"formation_energy_eV_per_atom": -1.393, "energy_above_hull_meV_per_atom": 37, "band_gap_eV": 0.0, "states_at_fermi_level_per_eV_per_atom": 0.31, "unenhanced_sommerfeld_coefficient_mJ_per_K2_per_mol_of_atoms": 0.72, "density_g_per_cm3": 3.19, "volume_Å3_per_atom": 25.01, "magnetic_order": "antiferromagnetic", "kind_of_order_is_decided_in_this_method": false, "net_moment_μB_per_formula_unit": 0.0, "formation_energy_with_spin_orbit_eV_per_atom": -1.391, "band_gap_with_spin_orbit_eV": 0.0, "states_at_fermi_level_with_spin_orbit_per_eV_per_atom": 0.3, "dimensions_of_bonding": 2, "is_polar": true, "nearest_neighbours_Å": {"V–Cl": 2.39, "V–I": 2.79}, "neighbours": {"V": "5 Cl (2 at 2.39, 2 at 2.41 and 1 at 2.51 Å) and 1 I at 2.79 Å [VCl₅I octahedron, angles 88 to 95°]", "I": "3 V at 2.79 Å", "Cl1": "3 V at 2.51 Å", "Cl2": "2 V at 2.39 Å (95° apart)", "Cl3": "2 V at 2.41 Å (100° apart)"}, "shortest_distances_of_other_pairs_Å": {"V–V": 3.53}, "lowest_mixture_of_other_formulas": [{"formula": "VCl2", "space_group": "P-3m1", "share_of_atoms": 0.545, "formation_energy_eV_per_atom": -1.623, "structure_is_from": "the Materials Project"}, {"formula": "VCl3", "space_group": "P-1", "share_of_atoms": 0.364, "formation_energy_eV_per_atom": -1.498, "structure_is_from": "the Materials Project"}, {"formula": "I2", "share_of_atoms": 0.091}], "energy_above_that_mixture_meV_per_atom": 37}, "notes_on_the_results": {"notes": ["Through its 1 I and 5 Cl, V shares edges with 4 V.", "The strongest bonds, judged by their lengths, form layers, and the shortest contact between those is I–Cl at 3.64 Å.", "The magnetic order is undecided, since the lowest states are too close to rank with confidence.", "In its magnetic order, a distortion strains the crystal by up to 0.6% and shifts atoms by up to 0.07 Å, which is averaged out in the structure that is given. Before that averaging, 2/3 of V has 5 Cl at 2.37 to 2.52 Å and 1/3 has 5 Cl (2 at 2.36, 2 at 2.38 and 1 at 2.50 Å).", "Occupations of the d shells' natural orbitals, out of 1 for each spin, with U = 1 eV on V: 2/3 of V, majority 0.99 × 2, 0.58, 0.26, 0.21 and minority 0.19, 0.17, 0.06, 0.04 × 2; 1/3 of V, majority 0.99 × 2, 0.34, 0.25, 0.20 and minority 0.25, 0.21, 0.10, 0.06 × 2.", "The electrons with a U may settle in several states, and this is the lowest that a search found in this cell.", "Any gap is under 0.05 eV. Its Fermi level lies about 0.2 eV above a gap of about 0.7 eV, with 2 electrons between them for every 22 atoms.", "The crystal comes out as a metal with its U, which suits insulators: a U favours moments, and an order of charges or orbitals that would open a gap can be missed."]}, "run_times": {"relaxation_and_ground_state": ["The learned potential PET-OMat, first guess at the structure, which DFT may not use (11 atoms): 9 s on 4 vCPUs (Intel Xeon).", "r²SCAN+U+rVV10 single point, 8 runs: from 16 s (11 atoms, 150 k-points, light settings) to 44 s (11 atoms, 36 k-points, spin-polarised) on 4 vCPUs (Intel Xeon), summing to 3.8 min.", "r²SCAN+U+rVV10 single point, 33 runs (spin-polarised): from 6 s (11 atoms, 144 k-points, light settings) to 77 s (22 atoms, 72 k-points, light settings) on 16 vCPUs, summing to 12 min.", "r²SCAN+U+rVV10 search for the lowest filling of the orbitals, 3 runs (spin-polarised, light settings): from 32 s (22 atoms, 4 k-points) to 2.5 min (11 atoms, 8 k-points) on 4 vCPUs (Intel Xeon), summing to 4.0 min.", "r²SCAN+U+rVV10 relaxation, 16 runs (spin-polarised): from 17 s (11 atoms, 150 k-points, 2 steps) to 2.4 min (22 atoms, 72 k-points, 8 steps) on 16 vCPUs, summing to 14 min.", "r²SCAN+U+rVV10 single point with band energies (22 atoms, 192 k-points, bands at 150 k-points, spin-polarised): 88 s on 16 vCPUs (AMD EPYC).", "r²SCAN+U+rVV10 single point with density of states (22 atoms, 32 k-points, 256-point k-mesh for the density of states, spin-polarised): 90 s on 16 vCPUs (Intel Xeon).", "r²SCAN+U+rVV10+SOC single point with density of states (22 atoms, 32 k-points, 256-point k-mesh for the density of states): 19 min on 16 vCPUs (Intel Xeon).", "Together these used 13 vCPU-hours."]}}